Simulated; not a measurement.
{"formula": "SrAu2ZnIn", "space_group": "I-4m2", "property": "Bader charges", "method": {"name": "r²SCAN, with Bader's analysis of the density", "program": "our DFT code", "known_error": "In our tests on over 100 crystals, our DFT code's and VASP's mean charges of an element differed by 0.01 e in the median, and by about 0.3 e at most, in perchlorates, where our DFT code's match a calculation with all the electrons."}, "notes": ["A Bader charge is not an oxidation state: in a salt it's usually smaller, and in an alloy it also counts how the atoms share the space.", "Our own script averages the atoms' charges, and gives any maximum of the density on a bond between two like atoms of a non-metal or metalloid to those atoms.", "Electrons between the atoms, as in an electride, count as an atom's unless the density has a maximum there.", "The values leave out spin–orbit coupling."], "values": {"mean_charges_e": {"Sr": 1.46, "Au": -1.08, "Zn": 0.25, "In": 0.44}, "mean_basin_volumes_Å3": {"Sr": 19.5, "Au": 28.8, "Zn": 17.1, "In": 21.4}}, "structure": {"cell": {"a": 4.34, "c": 12.255}, "sites": [["Sr", "2a", 0, 0, 0], ["Au", "4e", 0, 0, 0.3871], ["Zn", "2c", 0, 0.5, 0.25], ["In", "2d", 0, 0.5, 0.75]], "relaxed_in": "r²SCAN", "starting_structure": "a calculated one from the Alexandria database"}, "ground_state": {"method": "r²SCAN", "program": "our DFT code", "energy_above_hull_meV_per_atom": 22, "magnetic_order": "none"}, "run_times": {"this_property": ["Our DFT code, r²SCAN single point with Bader charges (5 atoms, 800 k-points): 24 s on 4 vCPUs (AMD EPYC)."]}}